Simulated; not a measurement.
{"formula": "TaMn4Al", "space_group": "F-43m", "property": "orbital make-up of the electronic states", "method": {"name": "r²SCAN, with Löwdin's projections of the states", "program": "our DFT code", "known_error": "In our tests on 61 crystals, our DFT code and VASP agreed within 0.05 eV on a centre and 1 point on a share nine times in ten, but another choice of orbitals often changes a share by 10 to 60% of itself, and typically moves a centre by 0.1 eV, or by 0.3 for an early metal's d and 0.7 for a metal's p."}, "notes": ["Our DFT code projects the states on free atoms' orbitals, made orthogonal by Löwdin's method, and our own script averages over energy, so counts and shares are approximate.", "A shell's centre is the mean energy of the middle 80% of its filled states, over all its element's atoms, and its marks are the means around their 10% and 90% points. Its count includes its share of the bonds, so a formally empty shell has one too.", "Energies are from the Fermi level, and states are counted down to −12 eV, or −17 for Ta 5d and Al 3p. A shell may have gaps between its marks, so its centre is a mean and needn't be a level. Weight in a distant band can pull a mark far out, and the centre too.", "Densities of states are of both spins, and are converged to about 5%, except beside narrow peaks and in dips. Those at the Fermi level are averaged over about 0.1 eV, so beside a steep edge they take in its tail.", "The rest of the states lies in shells that aren't named, such as most elements' outer s, or in no orbital, as between the atoms. Most metals' empty p shells aren't projected on, so their neighbours' counts and shares take in part of that weight.", "These states are calculated without spin–orbit coupling, which would split Ta 5d.", "The remaining notes are on the crystal's structure and ground state.", "r²SCAN can give a metal moments that are too large, or that the real one lacks, and can choose the wrong order."], "caution": "The crystal's structure or ground state is in some doubt; see the notes after the results.", "structure": {"cell": {"a": 6.827}, "sites": [["Ta", "4a", 0, 0, 0], ["Mn", "16e", 0.6237, 0.6237, 0.6237], ["Al", "4c", 0.25, 0.25, 0.25]], "relaxed_in": "r²SCAN", "starting_structure": "a calculated one from the Alexandria database"}, "values": {"filled_shells": {"Ta 5d": {"electrons_per_atom": 4.2, "centre_eV": -2.47, "lower_mark_eV": -4.9, "upper_mark_eV": -0.8}, "Mn 3d": {"electrons_per_atom": 5.9, "centre_eV": -2.34, "lower_mark_eV": -4.3, "upper_mark_eV": -0.8}, "Al 3p": {"electrons_per_atom": 2.6, "centre_eV": -3.66, "lower_mark_eV": -6.0, "upper_mark_eV": -1.1}}, "states_at_the_fermi_level_per_eV_per_atom": 0.75, "mean_states_per_eV_per_atom_in_ranges_from_the_fermi_level": {"−1.5 to 0 eV": 1.02, "−0.3 to 0 eV": 0.65, "0 to 0.3 eV": 0.73, "0 to 1.5 eV": 0.84}, "shares_at_the_fermi_level_percent": {"Mn 3d": 70, "Ta 5d": 12, "Al 3p": 7, "the rest": 11}, "states_at_the_fermi_level_per_eV_per_atom_of_its_element": {"Ta 5d": 0.53, "Mn 3d": 0.79, "Al 3p": 0.29}}, "ground_state": {"method": "r²SCAN", "program": "our DFT code", "energy_above_hull_meV_per_atom": 87, "magnetic_order": "antiferromagnetic"}, "notes_on_the_results": {"notes": ["Within 1.5 eV of the Fermi level the density of states, per eV and atom and averaged over about 0.1 eV, is highest (1.59) at −1.35 eV. Within 1.5 eV of the Fermi level it is lowest (0.50) at −0.45 eV.", "The remaining notes are on the crystal's structure and ground state.", "In its magnetic order, a distortion strains the crystal by up to 0.8% and shifts atoms by up to 0.03 Å, which is averaged out in the structure that is given."]}, "run_times": {"this_property": ["Our DFT code, r²SCAN single point with density of states (12 atoms, 384 k-points, 1,960-point k-mesh for the density of states, spin-polarised): 59 s on 16 vCPUs (AMD EPYC)."]}}